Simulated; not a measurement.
{"formula": "Rh3Pb2Se2", "space_group": "R-3m", "property": "optical response and colour of a metal", "method": {"name": "r²SCAN", "program": "dft", "known_error": "In our tests on 21 metals, its reflectance near 633 nm missed the measured one by 4 percentage points in the median, but by 19 to 28 in copper, TiN and AuAl₂, and in an earlier test by 38 in VN."}, "notes": ["The spectrum is that of independent particles, without local fields or spin–orbit coupling. The free electrons' damping isn't calculated, but taken as 0.1 eV. The transitions between bands are smeared by 0.1 eV, and their lifetimes, which would smooth peaks and dips, are left out.", "A reflectance is a flat surface's at normal incidence, and the colour is that of its mirror reflection in daylight. They and ε are means over polarisations. The film is free-standing and has that mean ε, and the sunlight is AM1.5G. The sphere is far smaller than the wavelength, and a value for a range is a mean over photon energy. The dip is the lowest clear local minimum from 390 to 750 nm, and its place is only rough.", "The lowest plasmon is taken as the first energy at which ε₁ rises through zero with an ε₂ under 2, or under 5 if that zero is sharp. The strongest peak of energy loss can lie far higher. Over 8 eV ε₁ often grazes zero, so the plasmon can be many eV wide, and another zero could have counted. Its energy hasn't been tested against measurement."], "values": {"unscreened_plasma_energy_of_free_electrons_eV": 2.61, "least_unscreened_plasma_energy_over_polarisations_eV": 2.39, "polarisation_of_plasmon_and_onset": "across c", "lowest_plasmon_eV": 14.71, "interband_onset_eV": null, "reflectance_percent": {"450 nm": 47, "550 nm": 44, "633 nm": 46, "650 nm": 46}, "permittivity_at_633_nm": {"ε1": 3.1, "ε2": 15}, "dip_in_reflectance": {"wavelength_nm": 560, "reflectance_percent": 44}, "interband_ε2": {"0.5 eV": 39, "0.75 eV": 34, "1 eV": 40, "1.25 eV": 28, "1.5 eV": 21, "2 eV": 14, "3 eV": 17, "5 eV": 8.0}, "colour_CIELAB": {"L*": 73, "a*": 2, "b*": -2, "C*": 3}, "sunlight_absorbed_by_an_opaque_piece_percent": 48, "daylight_through_a_10_nm_film_percent": 30, "width_of_hyperbolic_range_eV": 0.0, "absorption_of_a_small_sphere_in_water_um2_per_um3": {"400 to 700 nm": 12, "700 to 1350 nm": 5.7}, "mean_interband_ε2_from_800_to_2500_nm": 32}, "structure": {"cell": {"a": 5.766, "c": 14.632}, "sites": [["Rh", "9d", 0.5, 0, 0.5], ["Pb", "3a", 0, 0, 0], ["Pb", "3b", 0, 0, 0.5], ["Se", "6c", 0, 0, 0.2872]], "relaxed_in": "r²SCAN", "starting_structure": "a calculated one from the Materials Project"}, "ground_state": {"method": "r²SCAN", "program": "dft", "energy_above_hull_meV_per_atom": 0, "magnetic_order": "none"}, "notes_on_the_results": {"notes": ["The free electrons' plasma energy is 2.61 eV (2.7 across c and 2.4 along c). The plasmon is given for light polarised across c, where the crystal conducts best. That polarisation's ε₁ first rises through zero at 0.39 eV, but with an ε₂ of 44 that is too damped to count as a plasmon. The lowest zero that is sharp, or has little loss, is the plasmon at 14.71 eV.", "Up to 8 eV, the mean ε₂ of the transitions between bands has a local peak of 17 at 2.9 eV. For light polarised across c, the ε₂ of the transitions between bands is already over 1 at 0.3 eV, the lowest energy that is looked at, so no onset is given. A clear window, in which it stays under 1 just above the plasmon, is looked for only where the plasmon lies under 5 eV.", "At 633 nm, by axis, ε is 0.05 + 19i across c and 9.3 + 7.3i along c. Depending on the polarisation, it reflects 53% across c and 33% along c, a contrast of 20 points.", "The absorption of a small sphere of it in water has no strong, clear peak between 0.5 and 5 eV, but rises to 65 μm² per μm³ by 5 eV. The sphere's plasmon needs ε₁ near −3.5 and a small ε₂.", "From 3.43 eV to 3.99 eV, ε₁ is negative for one polarisation and positive for another, and that is the widest of several such stretches. But to count as hyperbolic it has to be larger in size than ε₂ in both, and no such range is 0.05 eV wide. Within that stretch it comes nearest at 3.80 eV, where ε is −2.0 + 14i across c and 2.6 + 17i along c."]}, "run_times": {"this_property": ["r²SCAN single point with independent-particle optics (7 atoms, 432 k-points, 56 empty bands): 11 min on 4 vCPUs (AMD EPYC)."]}}